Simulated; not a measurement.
{"formula": "Sr2Rh4AuSb3", "space_group": "P-4m2", "property": "Bader charges", "method": {"name": "r²SCAN, with Bader's analysis of the density", "program": "our DFT code", "known_error": "In our tests on over 100 crystals, our DFT code's and VASP's mean charges of an element differed by 0.01 e in the median, and by about 0.3 e at most, in perchlorates, where our DFT code's match a calculation with all the electrons."}, "notes": ["Sites are numbered by element in the order of the structure's list, and are given only where an element's atoms differ by 0.05 e or more.", "A Bader charge is not an oxidation state: in a salt it's usually smaller, and in an alloy it also counts how the atoms share the space.", "Our own script averages the atoms' charges, and gives any maximum of the density on a bond between two like atoms of a non-metal or metalloid to those atoms.", "Electrons between the atoms, as in an electride, count as an atom's unless the density has a maximum there.", "The values leave out spin–orbit coupling."], "caution": "The crystal's structure or ground state is in some doubt; see the notes after the results.", "structure": {"cell": {"a": 4.521, "c": 10.606}, "sites": [["Sr", "2g", 0, 0.5, 0.2563], ["Rh", "1a", 0, 0, 0], ["Rh", "1b", 0.5, 0.5, 0], ["Rh", "2g", 0, 0.5, 0.6303], ["Au", "1c", 0.5, 0.5, 0.5], ["Sb", "1d", 0, 0, 0.5], ["Sb", "2g", 0, 0.5, 0.8712]], "relaxed_in": "r²SCAN", "starting_structure": "a calculated one from the Alexandria database"}, "values": {"mean_charges_e": {"Sr": 1.43, "Rh": -0.64, "Au": -0.53, "Sb": 0.07}, "charges_of_unlike_sites_e": {"Rh1": -0.61, "Rh2": -0.6, "Rh3": -0.67}, "mean_basin_volumes_Å3": {"Sr": 18.4, "Rh": 21.6, "Au": 22.6, "Sb": 23.6}}, "ground_state": {"method": "r²SCAN", "program": "our DFT code", "energy_above_hull_meV_per_atom": 31, "magnetic_order": "antiferromagnetic", "kind_of_order_is_decided_in_this_method": false}, "notes_on_the_results": {"notes": ["The remaining notes are on the crystal's structure and ground state.", "The magnetic order is undecided, since the lowest states are too close to rank with confidence. DFT often gives a metal weak moments that the real one lacks, so this one's may not be real."]}, "run_times": {"this_property": ["Our DFT code, r²SCAN single point with Bader charges (20 atoms, 256 k-points, spin-polarised): 98 s on 16 vCPUs (AMD EPYC)."]}}